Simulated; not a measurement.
{"formula": "CsMgPO4", "space_group": "P2_1/c", "property": "dielectric response", "method": {"name": "r²SCAN perturbation theory, at 0 K", "program": "dft", "known_error": "In our tests against measurements, in r²SCAN, electronic permittivities of main-group and closed-shell compounds were typically 4% too high (65 crystals), and static ones under 20 were 4% off (85, mostly measured at room temperature)."}, "notes": ["The indices and the reflectance, at normal incidence, hold well below the gap and above the vibrations, and the polarisability is by Clausius and Mossotti's relation. A single permittivity is a mean over directions, and the single index and the reflectance follow from the mean electronic permittivity. The principal indices are listed lowest first, and the birefringence is their spread.", "Tensors have x along a and y in the plane of a and b, and a Born tensor is that of the atom at its site's listed position, with a row for each direction of the field. An element's sites are numbered in the structure's order.", "The listed frequencies are harmonic, at Γ and transverse, with each degenerate set given once. Stability away from Γ wasn't calculated.", "The remaining notes are on the crystal's structure and ground state.", "The gap in r²SCAN is typically 20 to 30% too narrow, by our tests."], "values": {"static_permittivity": 7.38, "electronic_permittivity": 2.4, "ionic_permittivity": 4.98, "refractive_index": 1.55, "principal_refractive_indices": [1.546, 1.549, 1.55], "birefringence": 0.003, "reflectance_below_the_gap": 0.046, "electronic_polarisability_Å3_per_formula_unit": 9.08, "static_permittivity_tensor": [[7.35, 0, 0.06], [0, 7.56, 0], [0.06, 0, 7.22]], "electronic_permittivity_tensor": [[2.4, 0, -0.01], [0, 2.4, 0], [-0.01, 0, 2.4]], "born_charges_e": [{"site": "Cs", "mean": 1.32, "tensor": [[1.3, 0.01, 0], [0, 1.38, 0.01], [-0.02, 0.01, 1.28]]}, {"site": "Mg", "mean": 2.04, "tensor": [[2.08, 0.02, -0.05], [0.05, 1.97, 0.11], [0.09, 0, 2.07]]}, {"site": "P", "mean": 3.25, "tensor": [[3.26, -0.02, -0.05], [-0.04, 3.22, 0.16], [0, 0.03, 3.26]]}, {"site": "O1", "mean": -1.65, "tensor": [[-1.92, -0.15, -0.48], [-0.13, -1.34, -0.2], [-0.53, -0.22, -1.69]]}, {"site": "O2", "mean": -1.66, "tensor": [[-1.25, 0.02, 0.02], [0.04, -2.54, -0.01], [0, 0, -1.18]]}, {"site": "O3", "mean": -1.67, "tensor": [[-1.28, -0.08, 0.2], [-0.06, -1.35, 0.57], [0.14, 0.47, -2.36]]}, {"site": "O4", "mean": -1.64, "tensor": [[-2.19, -0.29, 0.36], [-0.27, -1.34, 0.02], [0.33, 0.04, -1.39]]}], "infrared_active_frequencies_cm-1": [44, 49, 50, 59, 62, 73, 85, 89, 111, 118, 146, 150, 152, 184, 221, 336, 350, 361, 376, 387, 391, 445, 454, 456, 462, 581, 586, 592, 597, 614, 622, 1011, 1017, 1032, 1038, 1067, 1081, 1137, 1141], "permittivity_that_each_adds": [0.92, 0.02, 0.01, 0.23, 0.81, 1.07, 0.12, 0.37, 0.02, 0.08, 0.0, 0.14, 0.0, 0.0, 0.04, 0.01, 0.18, 0.08, 0.01, 0.0, 0.2, 0.1, 0.08, 0.0, 0.09, 0.01, 0.01, 0.01, 0.01, 0.0, 0.02, 0.02, 0.0, 0.11, 0.0, 0.09, 0.08, 0.0, 0.02], "other_optical_frequencies_cm-1": [32, 32, 49, 51, 52, 61, 64, 66, 95, 101, 104, 121, 125, 138, 171, 181, 202, 265, 342, 348, 350, 360, 384, 387, 417, 427, 470, 471, 584, 584, 588, 601, 651, 669, 1006, 1016, 1034, 1036, 1068, 1099, 1099, 1146], "highest_polar_longitudinal_frequency_cm-1": 1175}, "structure": {"cell": {"a": 5.52, "b": 9.015, "c": 11.031, "beta": 119.34}, "sites": [["Cs", "4e", 0.0448, 0.0027, 0.2922], ["Mg", "4e", 0.3381, 0.6799, 0.5815], ["P", "4e", 0.3272, 0.2011, 0.0852], ["O", "4e", 0.0314, 0.2424, 0.4846], ["O", "4e", 0.3328, 0.0314, 0.0857], ["O", "4e", 0.4132, 0.2423, 0.732], ["O", "4e", 0.4716, 0.7385, 0.9625]], "relaxed_in": "r²SCAN", "starting_structure": "a measured one from the Crystallography Open Database"}, "ground_state": {"method": "r²SCAN", "program": "dft", "energy_above_hull_meV_per_atom": 0, "magnetic_order": "none"}, "notes_on_the_results": {"notes": ["Of the 4.98 that the ions add to the mean permittivity, 1.07 comes from the vibration at 73 cm⁻¹ (kinetic energy 46% Cs, 33% O and 13% P), 0.92 from that at 44 cm⁻¹ (57% O, 19% Cs, 13% P and 11% Mg) and 0.81 from that at 62 cm⁻¹ (59% O and 32% Cs). The polar vibrations' mean frequency, weighted by what each adds and taken over inverse squares, is 69 cm⁻¹.", "The lowest optical vibration's kinetic energy is 69% O and 23% Cs, and the highest one's 63% O and 37% P.", "The structure's symmetry forbids piezoelectricity."]}, "run_times": {"this_property": ["r²SCAN DFPT Γ-point phonons, permittivity and Born charges with their ground state (28 atoms, 24 k-points, further k-points of its own for the field's response): 74 s on 16 vCPUs (AMD EPYC)."]}}